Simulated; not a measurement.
{"formula": "C18H14N2O4S", "space_group": "P-1", "property": "orbital make-up of the electronic states", "method": {"name": "r²SCAN+rVV10, with Löwdin's projections of the states", "program": "our DFT code", "known_error": "In our tests on 61 crystals, our DFT code and VASP agreed within 0.05 eV on a centre and 1 point on a share nine times in ten, but another choice of orbitals often changes a share by 10 to 60% of itself, and typically moves a centre by 0.1 eV, or by 0.3 for an early metal's d and 0.7 for a metal's p."}, "notes": ["Our DFT code projects the states on free atoms' orbitals, made orthogonal by Löwdin's method, and our own script averages over energy, so counts and shares are approximate.", "A shell's centre is the mean energy of the middle 80% of its filled states, over all its element's atoms, and its marks are the means around their 10% and 90% points. Its count includes its share of the bonds, so a formally empty shell has one too.", "Energies are from the valence-band top, and states are counted down to −12 eV. A shell may have gaps between its marks, so its centre is a mean and needn't be a level. Weight in a distant band can pull a mark far out, and the centre too.", "The shares of the highest filled and the lowest empty state are means over any states that are degenerate with them. Those within 0.3 eV can differ, since a flatter band nearby can outweigh that state.", "The rest of the states lies in shells that aren't named, such as most elements' outer s, or in no orbital, as between the atoms.", "The remaining notes are on the crystal's structure and ground state.", "In a crystal of molecules, the gap in r²SCAN+rVV10 was typically 35 to 45% narrower than by G₀W₀ in our tests."], "caution": "Some of these results are doubtful; see the notes after them.", "structure": {"cell": {"a": 6.557, "b": 7.599, "c": 16.491, "alpha": 88.02, "beta": 76.99, "gamma": 72.68}, "sites": [["C", "2i", 0.0083, 0.0644, 0.1979], ["C", "2i", 0.0047, 0.9358, 0.3341], ["C", "2i", 0.0866, 0.0239, 0.7353], ["C", "2i", 0.1017, 0.1489, 0.5921], ["C", "2i", 0.1054, 0.8824, 0.8717], ["C", "2i", 0.2001, 0.1069, 0.1998], ["C", "2i", 0.1945, 0.9818, 0.3362], ["C", "2i", 0.2482, 0.5578, 0.0927], ["C", "2i", 0.2724, 0.6159, 0.6397], ["C", "2i", 0.2922, 0.066, 0.2689], ["C", "2i", 0.2964, 0.4099, 0.4147], ["C", "2i", 0.3513, 0.6932, 0.5667], ["C", "2i", 0.3593, 0.495, 0.3419], ["C", "2i", 0.4064, 0.7808, 0.0389], ["C", "2i", 0.3753, 0.5139, 0.1514], ["C", "2i", 0.419, 0.5208, 0.6873], ["C", "2i", 0.4805, 0.385, 0.8452], ["C", "2i", 0.4621, 0.2507, 0.9041], ["H", "2i", 0.1074, 0.7558, 0.9751], ["H", "2i", 0.0983, 0.6329, 0.6599], ["H", "2i", 0.1266, 0.4148, 0.4389], ["H", "2i", 0.1333, 0.4824, 0.089], ["H", "2i", 0.2335, 0.0592, 0.7372], ["H", "2i", 0.2777, 0.1703, 0.1468], ["H", "2i", 0.2623, 0.9527, 0.3911], ["H", "2i", 0.241, 0.7662, 0.5282], ["H", "2i", 0.237, 0.5726, 0.3094], ["H", "2i", 0.3497, 0.2319, 0.5417], ["H", "2i", 0.4128, 0.8841, -0.0078], ["H", "2i", 0.353, 0.168, 0.9037], ["H", "2i", 0.3631, 0.4021, 0.1926], ["H", "2i", 0.4409, 0.0997, 0.2696], ["O", "2i", 0.0063, 0.7993, 0.9328], ["O", "2i", -0.0211, 0.8101, 0.4686], ["O", "2i", 0.2802, 0.9113, 0.8705], ["O", "2i", 0.2878, 0.1755, 0.5977], ["N", "2i", 0.2605, 0.6901, 0.0378], ["N", "2i", 0.437, 0.317, 0.4597], ["S", "2i", 0.3055, 0.4184, 0.776]], "relaxed_in": "r²SCAN+rVV10", "starting_structure": "a measured one from the Crystallography Open Database"}, "values": {"filled_shells": {"C 2p": {"electrons_per_atom": 2.7, "centre_eV": -4.88, "lower_mark_eV": -9.7, "upper_mark_eV": -1.0}, "H 1s": {"electrons_per_atom": 0.7, "centre_eV": -5.96, "lower_mark_eV": -10.3, "upper_mark_eV": -3.0}, "O 2p": {"electrons_per_atom": 4.7, "centre_eV": -3.49, "lower_mark_eV": -7.8, "upper_mark_eV": -0.6}, "N 2p": {"electrons_per_atom": 3.6, "centre_eV": -4.14, "lower_mark_eV": -9.9, "upper_mark_eV": -1.0}, "S 3p": {"electrons_per_atom": 3.9, "centre_eV": -2.9, "lower_mark_eV": -7.3, "upper_mark_eV": -0.1}}, "shares_within_0.3_eV_of_the_valence_band_top_percent": {"S 3p": 50, "C 2p": 34, "N 2p": 12, "O 2p": 3, "the rest": 1}, "shares_within_0.3_eV_of_the_conduction_band_bottom_percent": {"C 2p": 73, "N 2p": 14, "O 2p": 6, "the rest": 6}, "shares_of_the_highest_filled_state_percent": {"S 3p": 50, "C 2p": 35, "N 2p": 13, "O 2p": 1, "the rest": 1}, "shares_of_the_lowest_empty_state_percent": {"C 2p": 73, "N 2p": 15, "O 2p": 6, "the rest": 7}}, "ground_state": {"method": "r²SCAN+rVV10", "program": "our DFT code", "energy_above_hull_meV_per_atom": 212, "magnetic_order": "none"}, "notes_on_the_results": {"notes": ["What a shell has below the lowest energy that is counted, as in the 2s bands of N, O and F, is left out, so its count can be short. That limit may run through a band here, so the marks and centres of H 1s may depend on it.", "The remaining notes are on the crystal's structure and ground state.", "Its volume ends 9% smaller and its cell's b ends 7% shorter than in the measured structure from which it began. The calculation leaves out thermal and zero-point expansion."]}, "run_times": {"this_property": ["Our DFT code, r²SCAN+rVV10 single point with density of states (78 atoms, 48 k-points, 288-point k-mesh for the density of states): 6.2 min on 16 vCPUs (Intel Xeon)."]}}